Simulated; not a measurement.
{"series": "added O, on Ge(111), with one H on each top Ge atom", "what_changes": "the coverage", "about": "These values are gathered from the members' own records, and the series may have further members that aren't given here. A pair of members is compared in the methods that have both. The methods disagree on it if two put it in opposite orders, each by more than any stated margin, and it's otherwise too close to tell if one is within that margin. Signs are counted likewise. A percentage is null where the mean size is within the margin. Agreement between methods doesn't show that they're right.", "quantities": [{"quantity": "the mean energy of 1/2 O₂(g) → O(surface), in eV", "methods_and_checks": ["r²SCAN+rVV10, on the lowest structures that a search on learned potentials and DFT's relaxations found. A mean or a change counts from the starting surface. RPBE, rev-vdW-DF2 and HSE06 are single points on the r²SCAN+rVV10 structures and lattice, and of those only rev-vdW-DF2 has dispersion. The cell keeps the untreated lattice, so a modified layer can be strained. Energies have no zero-point, thermal or spin–orbit terms, and none is a barrier. Against measurements, r²SCAN+rVV10 overbound atoms on metals by a mean 12% of their bonds (28% for halogens), where RPBE erred by 5%, and its shifts of levels were off by 38%. Both missed our marks. No binding energy was checked on a semiconductor."], "members": [{"member": "0.8 per nm², or 1/9 for each (1×1) cell of the unreconstructed face", "note": "The added atoms lie on the surface, and break none of its back bonds.", "r²SCAN+rVV10": -2.52, "RPBE": -2.27, "rev-vdW-DF2": -2.49, "HSE06": -2.45}, {"member": "1.6 per nm², or 2/9 for each (1×1) cell of the unreconstructed face", "note": "The added atoms lie on the surface, and break none of its back bonds.", "r²SCAN+rVV10": -2.56, "RPBE": -2.29, "rev-vdW-DF2": -2.52, "HSE06": -2.48}, {"member": "2.4 per nm², or 1/3 for each (1×1) cell of the unreconstructed face", "note": "The added atoms lie on the surface, and break none of its back bonds.", "r²SCAN+rVV10": -2.57, "RPBE": -2.31, "rev-vdW-DF2": -2.54, "HSE06": -2.5}, {"member": "7.2 per nm², or 1 for each (1×1) cell of the unreconstructed face", "note": "The added atoms lie on the surface, and break none of its back bonds.", "r²SCAN+rVV10": -2.58, "RPBE": -2.3, "rev-vdW-DF2": -2.54, "HSE06": -2.5}, {"member": "14.4 per nm², or 2 for each (1×1) cell of the unreconstructed face", "note": "Back bonds broken in the cell: 21. Added atoms that lie beneath a neighbour: 5. Atoms other than H, N, O, S and halogens that lie over 1.2 Å from the starting places that they best match: 9 Ge (up to 2.6 Å; 3 lifted by over 1.5 Å, and at most 1.9). With so many moved, another matching of the atoms could give far fewer broken and new bonds. New bonds among the surface's own atoms: 8 Ge–Ge.", "r²SCAN+rVV10": -2.58, "RPBE": -2.14, "rev-vdW-DF2": -2.46, "HSE06": -2.42}, {"member": "21.7 per nm², or 3 for each (1×1) cell of the unreconstructed face", "note": "Back bonds broken in the cell: 24. Added atoms that lie beneath a neighbour: 9. Atoms other than H, N, O, S and halogens that lie over 1.2 Å from the starting places that they best match: 8 Ge (up to 2.8 Å; 6 lifted by over 1.5 Å, and at most 2.1). With so many moved, another matching of the atoms could give far fewer broken and new bonds. New bonds among the surface's own atoms: 6 Ge–Ge.", "r²SCAN+rVV10": -2.64, "RPBE": -2.18, "rev-vdW-DF2": -2.51, "HSE06": -2.49}], "agreement": {"margin": 0.03, "all methods": {"on_each_member's_sign": {"agree": 6, "disagree": 0}, "on_each_pair's_order": {"agree": 2, "disagree": 5, "too_close_to_tell": 8}}, "RPBE against r²SCAN+rVV10": {"on_each_member's_sign": {"agree": 6, "disagree": 0}, "on_each_pair's_order": {"agree": 2, "disagree": 5, "too_close_to_tell": 8}, "mean_difference": 0.327, "mean_absolute_difference_as_percent_of_the_mean_size": 12.7, "mean_absolute_difference_in_changes_between_members_as_percent_of_their_mean_size": 238.8}, "rev-vdW-DF2 against r²SCAN+rVV10": {"on_each_member's_sign": {"agree": 6, "disagree": 0}, "on_each_pair's_order": {"agree": 3, "disagree": 0, "too_close_to_tell": 12}, "mean_difference": 0.065, "mean_absolute_difference_as_percent_of_the_mean_size": 2.5, "mean_absolute_difference_in_changes_between_members_as_percent_of_their_mean_size": 114.9}, "HSE06 against r²SCAN+rVV10": {"on_each_member's_sign": {"agree": 6, "disagree": 0}, "on_each_pair's_order": {"agree": 4, "disagree": 0, "too_close_to_tell": 11}, "mean_difference": 0.102, "mean_absolute_difference_as_percent_of_the_mean_size": 3.9, "mean_absolute_difference_in_changes_between_members_as_percent_of_their_mean_size": 103.0}}}, {"quantity": "the rise of the vacuum level over the slab's inside, in eV", "methods_and_checks": [{"for": ["0.8 per nm², or 1/9 for each (1×1) cell of the unreconstructed face", "1.6 per nm², or 2/9 for each (1×1) cell of the unreconstructed face", "2.4 per nm², or 1/3 for each (1×1) cell of the unreconstructed face", "7.2 per nm², or 1 for each (1×1) cell of the unreconstructed face"], "about": "r²SCAN+rVV10, on the lowest structures that a search on learned potentials and DFT's relaxations found. A mean or a change counts from the starting surface. RPBE, rev-vdW-DF2 and HSE06 are single points on the r²SCAN+rVV10 structures and lattice, and of those only rev-vdW-DF2 has dispersion. The cell keeps the untreated lattice, so a modified layer can be strained. Energies have no zero-point, thermal or spin–orbit terms, and none is a barrier. Against measurements, r²SCAN+rVV10 overbound atoms on metals by a mean 12% of their bonds (28% for halogens), where RPBE erred by 5%, and its shifts of levels were off by 38%. Both missed our marks. No binding energy was checked on a semiconductor."}, {"for": ["14.4 per nm², or 2 for each (1×1) cell of the unreconstructed face", "21.7 per nm², or 3 for each (1×1) cell of the unreconstructed face"], "about": "r²SCAN+rVV10, on the lowest structures that a search on learned potentials and DFT's relaxations found. A mean or a change counts from the starting surface. RPBE, rev-vdW-DF2 and HSE06 are single points on the r²SCAN+rVV10 structures and lattice, and of those only rev-vdW-DF2 has dispersion. The cell keeps the untreated lattice, so a modified layer can be strained. Energies have no zero-point, thermal or spin–orbit terms, and none is a barrier. Against measurements, r²SCAN+rVV10 overbound atoms on metals by a mean 12% of their bonds (28% for halogens), where RPBE erred by 5%, and its shifts of levels were off by 38%. Both missed our marks. No binding energy was checked on a semiconductor. A rebuilt layer's shift of levels depends on the structure that its search ended in, which all the methods share. In 76 such layers a second search moved it by a mean 22% (0.24 eV) in r²SCAN+rVV10, and by up to 2 eV, with a change of sign. It moved 78 plain overlayers' shifts by a mean 4%, and seven of those by 0.05 to 0.5 eV."}], "members": [{"member": "0.8 per nm², or 1/9 for each (1×1) cell of the unreconstructed face", "r²SCAN+rVV10": 0.07, "RPBE": 0.06, "rev-vdW-DF2": 0.06, "HSE06": 0.08}, {"member": "1.6 per nm², or 2/9 for each (1×1) cell of the unreconstructed face", "r²SCAN+rVV10": 0.15, "RPBE": 0.13, "rev-vdW-DF2": 0.14, "HSE06": 0.18}, {"member": "2.4 per nm², or 1/3 for each (1×1) cell of the unreconstructed face", "r²SCAN+rVV10": 0.2, "RPBE": 0.17, "rev-vdW-DF2": 0.19, "HSE06": 0.24}, {"member": "7.2 per nm², or 1 for each (1×1) cell of the unreconstructed face", "r²SCAN+rVV10": 0.51, "RPBE": 0.43, "rev-vdW-DF2": 0.47, "HSE06": 0.61}, {"member": "14.4 per nm², or 2 for each (1×1) cell of the unreconstructed face", "r²SCAN+rVV10": 1.07, "RPBE": 0.97, "rev-vdW-DF2": 1.04, "HSE06": 1.14}, {"member": "21.7 per nm², or 3 for each (1×1) cell of the unreconstructed face", "r²SCAN+rVV10": 1.48, "RPBE": 1.34, "rev-vdW-DF2": 1.44, "HSE06": 1.6}], "agreement": {"margin": 0.03, "all methods": {"on_each_member's_sign": {"agree": 6, "disagree": 0}, "on_each_pair's_order": {"agree": 15, "disagree": 0}}, "RPBE against r²SCAN+rVV10": {"on_each_member's_sign": {"agree": 6, "disagree": 0}, "on_each_pair's_order": {"agree": 15, "disagree": 0}, "mean_difference": -0.0633, "mean_absolute_difference_as_percent_of_the_mean_size": 10.9, "mean_absolute_difference_in_changes_between_members_as_percent_of_their_mean_size": 9.3}, "rev-vdW-DF2 against r²SCAN+rVV10": {"on_each_member's_sign": {"agree": 6, "disagree": 0}, "on_each_pair's_order": {"agree": 15, "disagree": 0}, "mean_difference": -0.0233, "mean_absolute_difference_as_percent_of_the_mean_size": 4.0, "mean_absolute_difference_in_changes_between_members_as_percent_of_their_mean_size": 2.6}, "HSE06 against r²SCAN+rVV10": {"on_each_member's_sign": {"agree": 6, "disagree": 0}, "on_each_pair's_order": {"agree": 15, "disagree": 0}, "mean_difference": 0.0617, "mean_absolute_difference_as_percent_of_the_mean_size": 10.6, "mean_absolute_difference_in_changes_between_members_as_percent_of_their_mean_size": 7.8}}}, {"quantity": "the energy to take off Ge(g), in eV", "methods_and_checks": ["r²SCAN+rVV10. Each value is one local removal from the lowest structure that a search found, with ligands from within 5 Å. What stays behind was only relaxed, so a value is an upper bound, and can jump by several eV between members with the atom that was within reach and how well its hole heals. All the methods share those structures, so their agreement doesn't make such a jump a trend in etching. None has been checked against a measurement. RPBE, rev-vdW-DF2 and HSE06 are single points on the r²SCAN+rVV10 structures and lattice, and of those only rev-vdW-DF2 has dispersion. The cell keeps the untreated lattice, so a modified layer can be strained. Energies have no zero-point, thermal or spin–orbit terms, and none is a barrier."], "members": [{"member": "0.8 per nm², or 1/9 for each (1×1) cell of the unreconstructed face", "note": "Bonds cut: 3 Ge–Ge and 1 Ge–O. With the rest in its lowest known form it would be 5.77 eV in r²SCAN+rVV10, by a run with a doubt.", "r²SCAN+rVV10": 6.0, "RPBE": 5.02, "rev-vdW-DF2": 5.41, "HSE06": 5.85}, {"member": "1.6 per nm², or 2/9 for each (1×1) cell of the unreconstructed face", "note": "Bonds cut: 3 Ge–Ge and 1 Ge–O.", "r²SCAN+rVV10": 5.61, "RPBE": 4.66, "rev-vdW-DF2": 5.06, "HSE06": 5.4}, {"member": "2.4 per nm², or 1/3 for each (1×1) cell of the unreconstructed face", "note": "Bonds cut: 3 Ge–Ge and 1 Ge–O.", "r²SCAN+rVV10": 5.63, "RPBE": 4.7, "rev-vdW-DF2": 5.07, "HSE06": 5.44}, {"member": "7.2 per nm², or 1 for each (1×1) cell of the unreconstructed face", "note": "Bonds cut: 3 Ge–Ge and 1 Ge–O. Its own record lists a doubt.", "r²SCAN+rVV10": 5.91, "RPBE": 4.64, "rev-vdW-DF2": 5.13, "HSE06": 5.71}, {"member": "21.7 per nm², or 3 for each (1×1) cell of the unreconstructed face", "note": "Bonds cut: 1 Ge–Ge and 3 Ge–O. With the rest in its lowest known form it would be 5.26 eV in r²SCAN+rVV10.", "r²SCAN+rVV10": 5.62, "RPBE": 4.26, "rev-vdW-DF2": 4.81, "HSE06": 5.21}], "agreement": {"margin": 0.03, "all methods": {"on_each_member's_sign": {"agree": 5, "disagree": 0}, "on_each_pair's_order": {"agree": 5, "disagree": 1, "too_close_to_tell": 4}}, "RPBE against r²SCAN+rVV10": {"on_each_member's_sign": {"agree": 5, "disagree": 0}, "on_each_pair's_order": {"agree": 5, "disagree": 1, "too_close_to_tell": 4}, "mean_difference": -1.1, "mean_absolute_difference_as_percent_of_the_mean_size": 19.1, "mean_absolute_difference_in_changes_between_members_as_percent_of_their_mean_size": 110.3}, "rev-vdW-DF2 against r²SCAN+rVV10": {"on_each_member's_sign": {"agree": 5, "disagree": 0}, "on_each_pair's_order": {"agree": 7, "disagree": 0, "too_close_to_tell": 3}, "mean_difference": -0.658, "mean_absolute_difference_as_percent_of_the_mean_size": 11.4, "mean_absolute_difference_in_changes_between_members_as_percent_of_their_mean_size": 69.2}, "HSE06 against r²SCAN+rVV10": {"on_each_member's_sign": {"agree": 5, "disagree": 0}, "on_each_pair's_order": {"agree": 7, "disagree": 0, "too_close_to_tell": 3}, "mean_difference": -0.232, "mean_absolute_difference_as_percent_of_the_mean_size": 4.0, "mean_absolute_difference_in_changes_between_members_as_percent_of_their_mean_size": 50.5}}}, {"quantity": "the energy to take off GeO(g), in eV", "methods_and_checks": ["r²SCAN+rVV10. Each value is one local removal from the lowest structure that a search found, with ligands from within 5 Å. What stays behind was only relaxed, so a value is an upper bound, and can jump by several eV between members with the atom that was within reach and how well its hole heals. All the methods share those structures, so their agreement doesn't make such a jump a trend in etching. None has been checked against a measurement. RPBE, rev-vdW-DF2 and HSE06 are single points on the r²SCAN+rVV10 structures and lattice, and of those only rev-vdW-DF2 has dispersion. The cell keeps the untreated lattice, so a modified layer can be strained. Energies have no zero-point, thermal or spin–orbit terms, and none is a barrier."], "members": [{"member": "0.8 per nm², or 1/9 for each (1×1) cell of the unreconstructed face", "note": "Bonds cut: 3 Ge–Ge and 1 O–H. It had 1 of its 1 ligand already. Its own record lists a doubt.", "r²SCAN+rVV10": 4.24, "RPBE": 2.86, "rev-vdW-DF2": 3.31, "HSE06": 4.22}, {"member": "1.6 per nm², or 2/9 for each (1×1) cell of the unreconstructed face", "note": "Bonds cut: 3 Ge–Ge and 1 O–H. It had 1 of its 1 ligand already. Its own record lists a doubt.", "r²SCAN+rVV10": 4.27, "RPBE": 2.85, "rev-vdW-DF2": 3.33, "HSE06": 4.23}, {"member": "2.4 per nm², or 1/3 for each (1×1) cell of the unreconstructed face", "note": "Bonds cut: 3 Ge–Ge and 1 O–H. It had 1 of its 1 ligand already. With the rest in its lowest known form it would be 4.12 eV in r²SCAN+rVV10. Its own record lists a doubt.", "r²SCAN+rVV10": 4.3, "RPBE": 2.92, "rev-vdW-DF2": 3.35, "HSE06": 4.3}, {"member": "7.2 per nm², or 1 for each (1×1) cell of the unreconstructed face", "note": "Bonds cut: 3 Ge–Ge, 2 Ge–O and 1 O–H. It had 1 of its 1 ligand, but by the net change it left 1 of those behind, and took 1 from other atoms.", "r²SCAN+rVV10": 4.09, "RPBE": 2.86, "rev-vdW-DF2": 3.24, "HSE06": 3.97}, {"member": "14.4 per nm², or 2 for each (1×1) cell of the unreconstructed face", "note": "Bonds cut: 2 Ge–Ge, 1 Ge–H and 1 O–H. It had 1 of its 1 ligand already. With the rest in its lowest known form it would be 2.90 eV in r²SCAN+rVV10.", "r²SCAN+rVV10": 3.29, "RPBE": 1.82, "rev-vdW-DF2": 2.52, "HSE06": 2.89}, {"member": "21.7 per nm², or 3 for each (1×1) cell of the unreconstructed face", "note": "Bonds cut: 1 Ge–Ge, 2 Ge–O and 1 O–H. It had 1 of its 1 ligand already.", "r²SCAN+rVV10": 4.22, "RPBE": 3.0, "rev-vdW-DF2": 3.33, "HSE06": 4.05}], "agreement": {"margin": 0.03, "all methods": {"on_each_member's_sign": {"agree": 6, "disagree": 0}, "on_each_pair's_order": {"agree": 8, "disagree": 3, "too_close_to_tell": 4}}, "RPBE against r²SCAN+rVV10": {"on_each_member's_sign": {"agree": 6, "disagree": 0}, "on_each_pair's_order": {"agree": 8, "disagree": 2, "too_close_to_tell": 5}, "mean_difference": -1.35, "mean_absolute_difference_as_percent_of_the_mean_size": 33.2, "mean_absolute_difference_in_changes_between_members_as_percent_of_their_mean_size": 32.4}, "rev-vdW-DF2 against r²SCAN+rVV10": {"on_each_member's_sign": {"agree": 6, "disagree": 0}, "on_each_pair's_order": {"agree": 10, "disagree": 0, "too_close_to_tell": 5}, "mean_difference": -0.888, "mean_absolute_difference_as_percent_of_the_mean_size": 21.8, "mean_absolute_difference_in_changes_between_members_as_percent_of_their_mean_size": 21.6}, "HSE06 against r²SCAN+rVV10": {"on_each_member's_sign": {"agree": 6, "disagree": 0}, "on_each_pair's_order": {"agree": 12, "disagree": 0, "too_close_to_tell": 3}, "mean_difference": -0.125, "mean_absolute_difference_as_percent_of_the_mean_size": 3.1, "mean_absolute_difference_in_changes_between_members_as_percent_of_their_mean_size": 45.1}}}]}